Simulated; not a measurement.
{"formula": "Ni12SiB5", "space_group": "Immm", "property": "electric field gradients and quadrupole couplings", "method": {"name": "r²SCAN", "program": "our DFT code", "known_error": "In our tests on 74 crystals, 83 quadrupole couplings of various elements lay typically 10% from the measured ones, and within 25% four times in five, though small ones can be far off."}, "notes": ["The gradients are for atoms at rest. Vzz is the tensor's principal value of largest size. A coupling is the size of eQVzz/h, for the isotope's tabulated quadrupole moment Q (Stone, IAEA, INDC(NDS)-0833, 2021). A site's number counts its element's sites in the structure's order."], "caution": "Some of these results are doubtful; see the notes after them.", "values": {"sites": {"Ni1": {"Vzz_1e21_V_per_m2": 3.68, "asymmetry": 0.86, "isotope": "61Ni", "quadrupole_coupling_size_MHz": 14.4, "highest_NQR_line_MHz": 8.06}, "Ni2": {"Vzz_1e21_V_per_m2": -3.72, "asymmetry": 0.62, "isotope": "61Ni", "quadrupole_coupling_size_MHz": 14.6, "highest_NQR_line_MHz": 7.73}, "Ni3": {"Vzz_1e21_V_per_m2": -3.5, "asymmetry": 0.96, "isotope": "61Ni", "quadrupole_coupling_size_MHz": 13.7, "highest_NQR_line_MHz": 7.84}, "Si": {"Vzz_1e21_V_per_m2": -1.78, "asymmetry": 0.72}, "B1": {"Vzz_1e21_V_per_m2": -0.81, "asymmetry": 0.45, "Vzz_axis": "along c", "isotope": "11B", "quadrupole_coupling_size_MHz": 0.791, "highest_NQR_line_MHz": 0.408}, "B2": {"Vzz_1e21_V_per_m2": 0.92, "asymmetry": 0.62, "Vzz_axis": "along b (towards a neighbouring B)", "isotope": "11B", "quadrupole_coupling_size_MHz": 0.898, "highest_NQR_line_MHz": 0.477}, "B3": {"Vzz_1e21_V_per_m2": 0.52, "asymmetry": 0.05, "Vzz_axis": "along b", "isotope": "11B", "quadrupole_coupling_size_MHz": 0.514, "highest_NQR_line_MHz": 0.257}}}, "structure": {"cell": {"a": 6.59, "b": 6.627, "c": 7.443}, "sites": [["Ni", "8l", 0, 0.1849, 0.2684], ["Ni", "8m", 0.3119, 0, 0.1719], ["Ni", "8n", 0.2132, 0.3151, 0], ["Si", "2a", 0, 0, 0], ["B", "2c", 0.5, 0.5, 0], ["B", "4h", 0, 0.3422, 0.5], ["B", "4j", 0.5, 0, 0.3796]], "relaxed_in": "r²SCAN", "starting_structure": "a calculated one from the Alexandria database"}, "ground_state": {"method": "r²SCAN", "program": "our DFT code", "energy_above_hull_meV_per_atom": 31, "magnetic_order": "none"}, "notes_on_the_results": {"notes": ["By Löwdin's projections, B1's p orbital along the axis of Vzz holds 1.00 electrons, and the two across it 0.87 each on average; B2's p orbital along the axis of Vzz holds 0.80 electrons, and the two across it 1.00 each on average; B3's p orbital along the axis of Vzz holds 0.95 electrons, and the two across it 0.96 each on average. These counts move charge from anions to cations, so they compare only between sites with like neighbours, and to about 0.03 electron. In our tests such counts followed large changes of a gradient, but not always those of about 10%.", "The gradient at Ni1, Ni2 and Ni3 is less sure than the known error says. In our repeats of gradients over 0.3 × 10²¹ V/m² that passed our other checks, our DFT code's and VASP's sizes differed by over a quarter at 17 of 48 sites of Ni and 12 of 44 of Ir, against 4% of all others.", "At Ni1, Ni2, Ni3 and Si, a coarser mesh of k-points may change the gradient by up to a quarter, or by 0.04 × 10²¹ V/m² where it is small.", "Where the asymmetry is near 1, Vzz's sign and axis say little."]}, "run_times": {"this_property": ["Our DFT code, r²SCAN single point with electric field gradients, 2 runs (18 atoms): 15 s (576 k-points) and 36 s (11×11×11 k-mesh) on 16 vCPUs (AMD EPYC).", "Our DFT code, r²SCAN single point (18 atoms, 576 k-points): 23 s on 16 vCPUs (AMD EPYC).", "Together these used 20 vCPU-minutes."]}}